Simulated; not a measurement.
{"fragment": "Cu(P(CH3)3)Cp", "formula": "CuPC8H14", "covered_by": "Al*, 29 in the cell, or 15.9 a nm²", "abbreviations": {"Cp": "cyclopentadienyl, C5H5"}, "face": "θ-CuAl₂(001)", "about": "Part of a network of reactions for the thermal atomic layer deposition of CuAl2 on itself. The slab was cut from the crystal at rev-vdW-DF2's lattice (a = 6.044, c = 4.870 Å), and is 7.1 Å thick, with its lowest 55% of atoms held and Al outermost. In rev-vdW-DF2 it had the lowest surface energy of 29 endings of 9 low-index faces that aren't polar, each in its smallest cell, at chemical potentials midway between those of the film's equilibria with its two neighbouring solids. In rev-vdW-DF2's tests of this slab with Cl, CO and an adatom, a finer k-mesh than the energies' moved an energy of adsorption by up to 0.07 eV (5.8%), a wider cell (where the site was the same) by 0.02 eV (1.8%), and more held layers by 0.10 eV (8.0%), where the percentages are of those energies' mean size. The film is taken to be this form of the crystal, though it may grow in another, or be amorphous.", "method": "Plane-wave PAW DFT in our DFT code. rev-vdW-DF2 made the structures and vibrations, from starts that learned potentials proposed, and r²SCAN+rVV10, optB88-vdW and RPBE are single points on those structures. optB88-vdW is close kin to rev-vdW-DF2, so their agreement shows little. RPBE has no dispersion, so it binds large fragments too weakly, to the slab and to each other. A star marks what is adsorbed. Energies are electronic, with no zero-point energy unless they say so. PET-MAD ran with D3 dispersion. The slab is Al80Cu30, with its lowest 60 atoms held, in a cell of 1.83 nm² by 30 Å, with a dipole correction. Its k-mesh is 2×2 shifted for structures and 3×3 for energies, which are extrapolated from a Gaussian smearing of 0.2 eV. Each energy had a search for lower electronic states. rev-vdW-DF2's also tested for a magnet, and the other methods have spin only where it found one. In a bond or a structure the slab's atoms are marked (s) and the layer's (l), and z is from the slab's highest atom under the layer alone. Atoms count as bonded within 1.22 times the sum of their covalent radii plus 0.1 Å, and hollows of different stacking aren't told apart. Wavenumbers are with the slab held still, so by the reduced mass the stretch of a bond to one of its atoms is too low, by up to about half where that atom is much the lighter. The layer is held still too, so the stretch of a heavy atom's bond to one of its light atoms can be several times too low. The layer serves as the surface. Its atoms stay near their places in the lowest arrangement found in which all touch the slab, and none of the slab's moves by over about 1.8 Å. Each energy is taken against that layer alone. Whatever the equation names is added to the whole layer. Whether such a layer would form, or last at a process's temperature, isn't tested here.", "the_layer_alone_in_rev-vdW-DF2": {"copies_by_their_bonds": {"Al to 4 Al and 1 Cu": 9, "Al to 2 Al": 7, "Al to 1 Al": 7, "no bond to the slab": 3, "Al to 3 Al": 2, "Al to 3 Al and 1 Cu": 1}, "contacts_of_bonding_length_between_copies": {"Al–Al": 73}}, "known_errors": ["Against 9 binding energies of H, O and small molecules on Ru, Rh and Ir, derived from measurements, the mean absolute error was 0.33 eV (29% of the mean size) in rev-vdW-DF2, 0.49 (43%) in r²SCAN+rVV10, 0.33 (29%) in optB88-vdW and 0.29 (25%) in RPBE. In rev-vdW-DF2, all of them were too strong. RPBE's error is mostly that of NH₃ and two alkanes, which it binds too weakly or not at all. In rev-vdW-DF2, 7 differences between them of over 0.2 eV (0.61 on average) were 25% off, and 100% had the right sign. So rev-vdW-DF2 missed our pass mark (0.2 eV and 25%, with differences under 50% off and 85% right in sign). Trends between faces are barely tested. No measured case had a halogen, a precursor or a large ligand, or was on Mo or a compound.", "In all 26 whole reactions that were checked against tabulated enthalpies (of metal halides, carbonyls and RuO₄), all four methods put the way from the gaseous precursor to the film too far uphill, by a mean 1.6 to 1.9 eV a molecule (47% to 57% of the mean size). Their spread doesn't show this error, and how it's shared among the steps is unknown.", "That check is of clean faces. Among spectators only two values were checked, water's binding among O on Ru and CO's barrier to burning among O on Rh (with 0.44 of a layer, against the measured 0.5), and the mean absolute error was 0.18 eV (20% of the mean size) in rev-vdW-DF2, 0.33 (37%) in r²SCAN+rVV10, 0.18 (21%) in optB88-vdW and 0.27 (30%) in RPBE. These are too few for a pass.", "A lower arrangement may exist. A fragment that is no step's reactant has seldom had such a start.", "Of 161 random states and tops on covered faces, a search twice as long from another seed found one lower by over 0.1 eV for 29 (18%), by 1.12 eV at most, and only a higher one for 25. It found one for 1 of the 2 that had none.", "In 14 random cases with no spin in the narrower cells, VASP's r²SCAN+rVV10 gave the saddles' heights over their two ends within 0.008 eV of this program's on average (1.0% of their mean size), and 0.04 eV at worst."], "search": "The learned potential PET-MAD relaxed 112 starts, and then 96 changes to the lowest. The starts brought the free molecule down onto the layer, so a lower form may lie behind a barrier. Another learned potential relaxed the lowest again, with more starts. DFT relaxed 4 of the proposed structures.", "reaction": "Cu(P(CH3)3)Cp(g) → Cu(P(CH3)3)(Cp)*", "its_energy_eV": {"covered": {"rev-vdW-DF2": -1.96, "r²SCAN+rVV10": -2.08, "optB88-vdW": -2.09, "RPBE": -0.56, "range": "1.53 eV, 91% of their mean size (0.13 eV without RPBE)", "signs": "agree"}, "clean": {"rev-vdW-DF2": -1.77, "r²SCAN+rVV10": -1.78, "optB88-vdW": -1.93, "RPBE": -0.47}}, "rise_from_the_clean_face_eV": {"rev-vdW-DF2": -0.2, "r²SCAN+rVV10": -0.3, "optB88-vdW": -0.16, "RPBE": -0.09, "range": "0.21 eV, 112% of their mean size (0.14 eV without RPBE)", "signs": "agree"}, "in_rev-vdW-DF2": {"bonded": "Cu to 4 Al; C to 1 Al", "bonded_on_the_clean_face": "Cu to 3 Al; C to 1 Al", "bonds_to_the_slab_Å": {"Cu1–Al(l)": [2.39, 2.57, 2.59, 2.6], "C21–Al(l)": [2.23]}, "own_bonds_Å": {"Cu1–P6": 2.32, "C2–P6": 1.84, "P6–C7": 1.83, "P6–C11": 1.83, "C15–C17": 1.41, "Cu1–C19": 2.24, "C17–C19": 1.42, "C19–C21": 1.46, "C15–C23": 1.4, "C21–C23": 1.43}, "bader_charge_e": "not given, as its basins were doubtful", "work_function_eV": {"the_layer_alone": 4.29, "with_it": 3.58}, "wavenumbers_cm-1": "36 51 53 62 83 93 100 117 120 142 151 168 174 185 199 202 211 247 255 258 315 576 581 640 702 705 713 738 744 768 798 816 819 823 835 879 927 928 931 980 995 1051 1059 1103 1236 1264 1267 1287 1317 1346 1388 1393 1398 1402 1411 1416 1420 1432 2928 2931 2943 3008 3009 3018 3022 3023 3042 3076 3100 3105 3115 3129", "structure_Å": "Cu1 0.00 0.00 4.42; C2 1.06 -0.80 7.67; H3 1.89 -1.09 8.32; H4 0.66 0.17 8.00; H5 0.26 -1.55 7.75; P6 1.62 -0.70 5.92; C7 3.10 0.38 6.03; H8 3.61 0.39 5.05; H9 2.79 1.41 6.26; H10 3.80 0.01 6.80; C11 2.36 -2.37 5.70; H12 1.56 -3.13 5.74; H13 3.10 -2.56 6.49; H14 2.85 -2.44 4.72; C15 -1.56 2.97 5.59; H16 -1.24 4.01 5.58; C17 -0.84 1.89 6.13; H18 0.11 1.98 6.66; C19 -1.55 0.69 5.88; H20 -1.45 -0.25 6.42; C21 -2.76 1.06 5.15; H22 -3.66 0.44 5.11; C23 -2.74 2.48 5.02; H24 -3.51 3.08 4.53; Al(l) -2.06 0.73 3.07; Al(l) 1.46 -0.50 2.59; Al(l) 0.43 2.06 2.89; Al(l) -0.76 -1.99 2.94"}, "doubts": ["Some of these results are doubtful; see the notes after them."], "notes_on_the_results": {"doubts": ["In rev-vdW-DF2 3 of 4 starts of Cu(P(CH3)3)(Cp)* didn't stay as they were. The lowest of those became Cu(P(CH3)3)* + (Cp)*, 0.23 eV below the given state, which may be short-lived."]}, "run_times": ["a search for a fragment's layers with the learned potential PET-MAD (140 atoms): 4,751 s on 16 vCPUs (AMD EPYC).", "anneals by molecular dynamics, and relaxations with a learned potential, and not DFT (139 atoms): 157 s on one shared H100.", "relaxations with a learned potential, and not DFT, 2 runs (139 to 163 atoms): 3 to 17 s each on one shared H100.", "rev-vdW-DF2 relaxation of a slab in our DFT code, 8 runs (139 to 163 atoms): 76 to 4,368 s each on 16 vCPUs (AMD EPYC, Intel Xeon).", "rev-vdW-DF2 single point on a slab in our DFT code, with a search for lower electronic states, 3 runs (139 to 163 atoms): 48 to 547 s each on 16 vCPUs (AMD EPYC, Intel Xeon).", "a search for a fragment's poses with the learned potential PET-MAD (163 atoms): 3,110 s on 16 vCPUs (Intel Xeon).", "a run of our DFT code that needed more memory (139 atoms): 433 s on 16 vCPUs (Intel Xeon).", "rev-vdW-DF2 single point on a slab in our DFT code, with a search for lower electronic states (139 atoms): 211 s on 32 vCPUs (Intel Xeon).", "r²SCAN+rVV10 single point on a slab in our DFT code, with a search for lower electronic states, 2 runs (139 to 163 atoms): 388 to 464 s each on 16 vCPUs (Intel Xeon).", "optB88-vdW single point on a slab in our DFT code, with a search for lower electronic states, 2 runs (139 to 163 atoms): 80 to 158 s each on 16 vCPUs (AMD EPYC).", "RPBE single point on a slab in our DFT code, with a search for lower electronic states, 2 runs (139 to 163 atoms): 140 to 186 s each on 16 vCPUs (Intel Xeon).", "rev-vdW-DF2 force constants of an adsorbate by finite differences in our DFT code, 4 runs (163 atoms): 968 to 2,473 s each on 16 vCPUs (AMD EPYC, Intel Xeon)."]}